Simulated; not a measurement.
{"fragment": "cyclo[C(CH2CH3)CH2CH2CH2CH]", "formula": "C7H12", "face": "Ni(111)", "about": "Part of a network of reactions for the thermal atomic layer deposition of Ni on itself. The slab was cut from the crystal at rev-vdW-DF2's lattice (a = 3.497 Å), and is 6.1 Å thick, with its lowest 50% of atoms held. It's a magnet in rev-vdW-DF2, with up to 0.7 μB on an atom, and the learned potentials that proposed its structures take no spin. In rev-vdW-DF2's tests of this slab with Cl, CO and an adatom, a finer k-mesh than the energies' moved an energy of adsorption by up to 0.01 eV (0.8%), a wider cell (where the site was the same) by 0.007 eV (0.4%), and more held layers by 0.01 eV (0.6%), where the percentages are of those energies' mean size. r²SCAN+rVV10 makes the clean slab a stronger magnet than rev-vdW-DF2 does (0.81 μB an atom against 0.65), and can stand apart on it: counted from CH₄ and H₂, it puts a C atom 0.48 eV higher, against at most 0.13 on the pure metals without spin.", "method": "Plane-wave PAW DFT. rev-vdW-DF2 made the structures and vibrations, from starts that learned potentials proposed, and r²SCAN+rVV10, optB88-vdW and RPBE are single points on those structures. optB88-vdW is close kin to rev-vdW-DF2, so their agreement shows little, and RPBE has no dispersion, so it binds large fragments too weakly. A star marks what is adsorbed. Each fragment is alone in its cell on a clean face, where a film that grows is crowded and rough. Energies are electronic, with no zero-point energy unless they say so. The slab is Ni64, with its lowest 32 atoms held, in a cell of 0.85 nm² by 25 Å, with a dipole correction. Its k-mesh is 2×2 shifted for structures and 3×3 shifted for energies, which are extrapolated from a Gaussian smearing of 0.2 eV. Each energy had a search for lower electronic states. rev-vdW-DF2's also tested for a magnet, and the other methods have spin only where it found one. Free molecules and solids were relaxed in rev-vdW-DF2 too, in cells and meshes of their own, and each method has one cutoff for them and the slab. Atoms count as bonded within 1.22 times the sum of their covalent radii plus 0.1 Å, and hollows of different stacking aren't told apart. Wavenumbers are with the slab held still, so by the reduced mass the stretch of a bond to one of its atoms is too low, by up to about half where that atom is much the lighter.", "search": "The learned potential PET-MAD relaxed 112 starts, which were made by docking it at random sites. It then tried 96 changes to the lowest. Another learned potential relaxed 144 more starts. DFT relaxed 5 of the proposed structures.", "known_errors": ["Against 9 binding energies of H, O and small molecules on Ru, Rh and Ir, derived from measurements, the mean absolute error was 0.33 eV (29% of the mean size) in rev-vdW-DF2, 0.49 (43%) in r²SCAN+rVV10, 0.33 (29%) in optB88-vdW and 0.29 (25%) in RPBE. In rev-vdW-DF2, all of them were too strong. RPBE's error is mostly that of NH₃ and two alkanes, which it binds too weakly or not at all. In rev-vdW-DF2, 7 differences between them of over 0.2 eV (0.61 on average) were 25% off, and 100% had the right sign. So rev-vdW-DF2 missed our pass mark (0.2 eV and 25%, with differences under 50% off and 85% right in sign). Trends between faces are barely tested. No measured case had a halogen, a precursor or a large ligand, or was on Mo or a compound.", "A random 75 early fragments were searched again, about three times as hard and from another seed. In rev-vdW-DF2 that found a state over 0.1 eV lower (3% of a mean formation energy) in 6 of them, by at most 0.8 eV. The larger ones among them had had about 50 to 65 starts on PET-MAD, where later ones have 112."], "adsorption_energy_eV": {"reaction": "cyclo[C(CH2CH3)CH2CH2CH2CH](g) → cyclo[C(CH2CH3)CH2CH2CH2CH]*", "rev-vdW-DF2": -1.08, "r²SCAN+rVV10": -1.32, "optB88-vdW": -1.07, "RPBE": 0.7, "range": "2.02 eV, 194% of their mean size (0.25 eV without RPBE)", "signs": "differ, but only by RPBE's"}, "formation_energy_eV": {"reaction": "7 CH4(g) → cyclo[C(CH2CH3)CH2CH2CH2CH]* + 8 H2(g)", "rev-vdW-DF2": 4.8, "r²SCAN+rVV10": 5.33, "optB88-vdW": 4.81, "RPBE": 7.49, "range": "2.69 eV, 48% of their mean size (0.53 eV without RPBE)", "signs": "agree"}, "desorption": {"about": "Whole, by detailed balance with an ideal gas, assuming that every collision sticks with no barrier, on 15 sites a nm². It may react sooner. The adsorbate's atoms vibrate harmonically on a rigid slab, with imaginary modes and those under 50 cm⁻¹ raised to that, which understates the entropy of what is loosely bound.", "°C": [200, 300, 400], "rev-vdW-DF2_zero_point_change_on_adsorbing_eV": -0.08, "free_energy_of_adsorption_at_10_Pa_eV": {"rev-vdW-DF2": [0.23, 0.52, 0.8], "r²SCAN+rVV10": [-0.02, 0.27, 0.55], "optB88-vdW": [0.24, 0.53, 0.8]}, "log10_rate_constant_per_s": {"rev-vdW-DF2": [6.4, 8.4, 9.8], "r²SCAN+rVV10": [3.7, 6.2, 7.9], "optB88-vdW": [6.5, 8.5, 9.9], "range": [2.8, 2.3, 2.0]}, "unbound_at_this_structure_or_too_weakly_bound_for_a_rate_in": ["RPBE"]}, "in_rev-vdW-DF2": {"bonded": "C to 1 Ni; C to 2 Ni", "bonds_to_the_slab_Å": {"C8–Ni(s)": [2.04], "C9–Ni(s)": [2.09, 2.25]}, "own_bonds_Å": {"C1–C5": 1.52, "C5–C8": 1.52, "C8–C9": 1.45, "C9–C11": 1.54, "C11–C14": 1.53, "C8–C17": 1.53, "C14–C17": 1.53}, "bader_charge_e": -0.21, "bader_charges_e": {"C1": 0.01, "C5": 0.04, "C8": -0.09, "C9": -0.23, "C11": 0.01, "C14": 0.03, "C17": 0.03}, "work_function_eV": {"clean": 5.33, "with_it": 4.04}, "d_band_centre_of_the_bonded_atoms_when_clean_eV": -1.46, "moment_of_the_cell_μB": {"clean": 41.45, "with_it": 40.62}, "largest_move_of_a_slab_atom_Å": 0.27, "wavenumbers_cm-1": "60 72 82 134 148 155 177 219 230 252 322 412 451 565 607 731 763 815 831 878 910 941 969 1003 1021 1036 1054 1064 1102 1161 1178 1184 1212 1232 1254 1273 1287 1328 1358 1387 1407 1410 1412 1423 1434 2634 2735 2759 2766 2831 2852 2879 2896 2964 2967 2988 3008", "poses_and_their_eV_above_it_on_the_structures_mesh": [["C to 1 Ni; C to 2 Ni", 0.0], ["C to 1 Ni; C to 2 Ni", 0.02], ["C to 1 Ni (×2); C to 3 Ni; H to 1 Ni", 0.11]], "structure_Å": "C1 0.00 0.00 3.10; H2 -0.30 1.01 3.41; H3 0.62 -0.44 3.90; H4 0.65 0.11 2.21; C5 -1.22 -0.86 2.79; H6 -1.90 -0.32 2.09; H7 -1.81 -0.99 3.72; C8 -0.93 -2.26 2.28; C9 -2.01 -3.13 1.86; H10 -3.04 -2.67 1.94; C11 -1.85 -4.48 2.57; H12 -2.17 -5.39 2.00; H13 -2.50 -4.47 3.46; C14 -0.36 -4.53 2.96; H15 0.22 -5.00 2.13; H16 -0.18 -5.15 3.85; C17 0.05 -3.07 3.14; H18 -0.11 -2.76 4.19; H19 1.10 -2.88 2.90; Ni(s) -0.77 -2.58 0.27; Ni(s) -3.27 -2.62 0.07"}, "run_times": ["a search for a fragment's poses with the learned potential PET-MAD (83 atoms): 685 s on 16 vCPUs (AMD EPYC).", "relaxations with a learned potential, and not DFT (83 atoms): 22 s on one shared H100.", "rev-vdW-DF2 relaxation of a slab, 6 runs (64 to 83 atoms): 78 to 713 s each on 16 vCPUs (AMD EPYC, Intel Xeon).", "rev-vdW-DF2 single point on a slab, with a search for lower electronic states, 3 runs (64 to 83 atoms): 123 to 237 s each on 16 vCPUs (AMD EPYC, Intel Xeon).", "r²SCAN+rVV10 single point on a slab, with a search for lower electronic states, 2 runs (64 to 83 atoms): 819 to 859 s each on 16 vCPUs (AMD EPYC).", "optB88-vdW single point on a slab, with a search for lower electronic states, 2 runs (64 to 83 atoms): 255 to 463 s each on 16 vCPUs (AMD EPYC, Intel Xeon).", "RPBE single point on a slab, with a search for lower electronic states, 2 runs (64 to 83 atoms): 144 to 187 s each on 16 vCPUs (AMD EPYC, Intel Xeon).", "rev-vdW-DF2 force constants of an adsorbate by finite differences in the DFT code, 4 runs (83 atoms): 531 to 1,834 s each on 16 vCPUs (AMD EPYC, Intel Xeon)."]}